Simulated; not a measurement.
{"formula": "Cu12Al3Ge", "space_group": "P4/mmm", "property": "relaxed structure and formation energy", "method": {"name": "r²SCAN", "program": "dft", "known_error": "On alloys and other crystals with few anions or none in our tests, it missed measured formation enthalpies by 0.05 eV per atom and volumes by 1.5% on average. Its competing phases and elements may have used any of our builds. Put on one zero, their energies agreed within 0.13 meV per atom in nine of ten, but about one magnetic run in fifty ended in another state."}, "notes": ["A learned potential took the relaxation's first steps, and DFT finished it. No distortion of lower symmetry was looked for, except any that an order of spins or orbitals brings, so the crystal may be unstable against one.", "The hull is built from a list of measured and predicted phases of these elements, in the same method. Most of those were relaxed by a learned potential and then loosely by DFT, which in a few left the potential's cell as it was.", "In our tests the cohesive energies of 22 transition metals missed by 0.4 eV per atom on average, and a compound carries its elements' errors in proportion.", "The states at the Fermi level are averaged over about 0.1 eV.", "A label such as Cu1 counts that element's sites, in the structure's order.", "The formation energy is relative to fcc Cu, fcc Al and diamond Ge.", "Our list of phases has no other structure of this formula, so none was compared."], "structure": {"cell": {"a": 3.648, "c": 14.589}, "sites": [["Cu", "1a", 0, 0, 0], ["Cu", "1b", 0, 0, 0.5], ["Cu", "2g", 0, 0, 0.2503], ["Cu", "4i", 0, 0.5, 0.1247], ["Cu", "4i", 0, 0.5, 0.3742], ["Al", "1c", 0.5, 0.5, 0], ["Al", "2h", 0.5, 0.5, 0.2489], ["Ge", "1d", 0.5, 0.5, 0.5]], "relaxed_in": "r²SCAN", "before_relaxation": {"source": "a calculated one from the Alexandria database", "space_group": "P4/mmm", "cell": {"a": 3.711, "c": 14.605}, "sites": [["Cu", "1a", 0, 0, 0], ["Cu", "1b", 0, 0, 0.5], ["Cu", "2g", 0, 0, 0.2503], ["Cu", "4i", 0, 0.5, 0.125], ["Cu", "4i", 0, 0.5, 0.374], ["Al", "1c", 0.5, 0.5, 0], ["Al", "2h", 0.5, 0.5, 0.2494], ["Ge", "1d", 0.5, 0.5, 0.5]]}}, "values": {"formation_energy_eV_per_atom": -0.133, "energy_above_hull_meV_per_atom": 20, "cohesive_energy_eV_per_atom": 3.97, "band_gap_eV": 0.0, "states_at_fermi_level_per_eV_per_atom": 0.28, "unenhanced_sommerfeld_coefficient_mJ_per_K2_per_mol_of_atoms": 0.66, "density_g_per_cm3": 7.83, "volume_Å3_per_atom": 12.14, "magnetic_order": "none", "dimensions_of_bonding": 3, "is_polar": false, "nearest_neighbours_Å": {"Cu–Al": 2.57, "Cu–Cu": 2.57, "Cu–Ge": 2.58}, "neighbours": {"Cu1, Cu3 and Cu4": "8 Cu at 2.57 to 2.59 Å and 4 Al at 2.57 to 2.58 Å [cuboctahedron]", "Cu2": "4 Ge at 2.58 Å and 8 Cu at 2.59 Å [cuboctahedron]", "Cu5": "8 Cu (2 at 2.57, 4 at 2.58 and 2 at 2.59 Å), 2 Al at 2.58 Å and 2 Ge at 2.59 Å [cuboctahedron]", "Al1 and Al2": "12 Cu at 2.57 to 2.58 Å [cuboctahedron]", "Ge": "12 Cu (4 at 2.58 and 8 at 2.59 Å) [cuboctahedron]"}, "shortest_distances_of_other_pairs_Å": {"Al–Al": 3.63, "Ge–Ge": 3.65, "Al–Ge": 3.66}, "lowest_mixture_of_other_formulas": [{"formula": "Cu10Al3", "space_group": "P6_3/m", "share_of_atoms": 0.487, "formation_energy_eV_per_atom": -0.188, "structure_is_by_analogy": true}, {"formula": "Cu5Al", "space_group": "P-62m", "share_of_atoms": 0.45, "formation_energy_eV_per_atom": -0.137, "structure_is_from": "Alexandria"}, {"formula": "Ge", "share_of_atoms": 0.062}], "energy_above_that_mixture_meV_per_atom": 20}, "notes_on_the_results": {"notes": ["The relaxed crystal is itself among the listed phases, one from Alexandria.", "No lower state came from starting with parallel spins."]}, "run_times": {"relaxation_and_ground_state": ["The learned potential PET-MAD, first guess at the structure, which DFT may not use (16 atoms): 19 s on 4 vCPUs (AMD EPYC).", "r²SCAN single point, 4 runs (16 atoms): from 14 s to 40 s (both of those: 196 k-points, spin-polarised, light settings) on 4 vCPUs, summing to 91 s.", "r²SCAN single point (16 atoms, 1,176 k-points): 18 s on 16 vCPUs (AMD EPYC).", "r²SCAN relaxation (16 atoms, 196 k-points, 5 steps): 19 s on 4 vCPUs (Intel Xeon 6975P-C).", "r²SCAN relaxation (16 atoms, 1,176 k-points, 6 steps): 5 s on one H100 GPU.", "r²SCAN single point with band energies (16 atoms, 256 k-points, bands at 130 k-points): 34 s on 16 vCPUs (Intel Xeon).", "Together these used 22 vCPU-minutes and 5 s of an H100."]}}